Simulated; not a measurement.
{"formula": "Pd5AgGa", "space_group": "P4/mmm", "property": "electric field gradients and quadrupole couplings", "method": {"name": "r²SCAN", "program": "our DFT code", "known_error": "In our tests on 74 crystals, 83 quadrupole couplings of various elements lay typically 10% from the measured ones, and within 25% four times in five, though small ones can be far off."}, "notes": ["The gradients are for atoms at rest. Vzz is the tensor's principal value of largest size. A coupling is the size of eQVzz/h, for the isotope's tabulated quadrupole moment Q (Stone, IAEA, INDC(NDS)-0833, 2021). A site's number counts its element's sites in the structure's order."], "caution": "Some of these results are doubtful; see the notes after them.", "values": {"sites": {"Pd1": {"Vzz_1e21_V_per_m2": -1.27, "asymmetry": 0.0, "isotope": "105Pd", "quadrupole_coupling_size_MHz": 20.3, "highest_NQR_line_MHz": 6.09}, "Pd2": {"Vzz_1e21_V_per_m2": 0.89, "asymmetry": 0.96, "isotope": "105Pd", "quadrupole_coupling_size_MHz": 14.2, "highest_NQR_line_MHz": 3.79}, "Ag": {"Vzz_1e21_V_per_m2": 1.23, "asymmetry": 0.0}, "Ga": {"Vzz_1e21_V_per_m2": -0.33, "asymmetry": 0.0, "Vzz_axis": "along c", "isotope": "69Ga", "quadrupole_coupling_size_MHz": 1.35, "highest_NQR_line_MHz": 0.675}}}, "structure": {"cell": {"a": 4.002, "c": 6.939}, "sites": [["Pd", "1a", 0, 0, 0], ["Pd", "4i", 0, 0.5, 0.2861], ["Ag", "1c", 0.5, 0.5, 0], ["Ga", "1b", 0, 0, 0.5]], "relaxed_in": "r²SCAN", "starting_structure": "a calculated one from the Alexandria database"}, "ground_state": {"method": "r²SCAN", "program": "our DFT code", "energy_above_hull_meV_per_atom": 80, "magnetic_order": "none"}, "notes_on_the_results": {"notes": ["At Ga, a coarser mesh of k-points changes the gradient by 7%.", "By Löwdin's projections, Ga's p orbital along the axis of Vzz holds 0.72 electrons, and the two across it 0.68 each on average. These counts move charge from anions to cations, so they compare only between sites with like neighbours, and to about 0.03 electron. In our tests an imbalance of under 0.2 electron followed the gradient poorly.", "The gradient at Pd1 and Pd2 is what is left of large parts that cancel. In our repeats of gradients over 0.3 × 10²¹ V/m² that passed our other checks, our DFT code's and VASP's sizes differed by over a quarter at 3 of 36 sites of Pd and 12 of 55 of Pt.", "At Pd1, Pd2 and Ag, a coarser mesh of k-points may change the gradient by up to a quarter, or by 0.04 × 10²¹ V/m² where it is small.", "Where the asymmetry is near 1, Vzz's sign and axis say little."]}, "run_times": {"this_property": ["Our DFT code, r²SCAN single point with electric field gradients (7 atoms, 3,584 k-points): 17 s on 16 vCPUs (Intel Xeon).", "Our DFT code, r²SCAN single point with electric field gradients (7 atoms, 1,690 k-points): 13 s on 4 vCPUs (AMD EPYC).", "Our DFT code, r²SCAN single point (7 atoms, 720 k-points): 9 s on 4 vCPUs (AMD EPYC).", "Together these used 6.0 vCPU-minutes."]}}